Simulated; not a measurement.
{"formula": "LaAlSe2", "space_group": "Pm", "property": "phonon spectrum", "method": {"name": "harmonic phonons by finite displacements in r²SCAN", "program": "The DFT code for the forces and phonopy 4.13 for the interpolation, with our own scripts for the force constants and sums", "known_error": "In our tests of r²SCAN on insulators without moments, the highest optical frequency at Γ, without any longitudinal shift, was typically 1.3% from the measured one (91 crystals) and the entropy at 298 K 1.2% (62), with nine in ten within about 6 and 4%, but one soft polar mode was 30% too low."}, "notes": ["The force constants are from frozen waves at 10 distinct wavevectors, on a superlattice that is at least 11 Å across.", "The LO–TO splitting is from Born charges and ε∞ found by perturbation theory with r²SCAN.", "The optical frequencies at Γ are without the shift of the longitudinal modes.", "The sums over the modes are given whether or not the crystal survives to each temperature, and leave out anharmonicity and thermal expansion.", "An instability between the calculated wavevectors could be missed, as could a weak one to a uniform strain.", "The Debye temperature is that of a Debye spectrum with the same mean frequency, and can lie far from the usual one, which rests on the sound waves.", "The dispersion's lines are in the reciprocal axes of the conventional cell, and run from Γ up to the wave that doubles the primitive cell. A point with * is interpolated, which is least sure for the lowest branches, and can make a real mode imaginary. At ζ = 0 the longitudinal modes have their shift for that direction.", "Wavevectors q are in the reciprocal axes of the conventional cell."], "caution": "The crystal's structure or ground state is in some doubt; see the notes after the results.", "values": {"has_imaginary_modes": false, "highest_frequency_cm-1": 346, "optical_frequencies_at_gamma_cm-1": [105, 108, 140, 151, 153, 160, 215, 233, 326], "highest_longitudinal_frequency_at_gamma_cm-1": 342, "frequencies_at_zone_boundary_cm-1": {"q = (0, 0, 1/2)": [61, 64, 86, 91, 118, 126, 146, 153, 166, 218, 234, 346], "q = (1/2, 0, 1/2)": [68, 86, 101, 114, 118, 128, 136, 153, 164, 242, 257, 332], "q = (0, 1/2, 1/2)": [82, 96, 99, 114, 116, 132, 136, 161, 168, 183, 292, 338], "q = (0, 1/2, 0)": [84, 95, 98, 120, 120, 140, 143, 147, 157, 193, 283, 322], "q = (1/2, 1/2, 0)": [87, 88, 93, 106, 116, 136, 143, 155, 160, 186, 259, 325], "q = (1/2, 0, 0)": [88, 89, 96, 108, 108, 130, 138, 152, 169, 243, 250, 323], "q = (1/2, 1/2, 1/2)": [92, 98, 106, 107, 117, 126, 128, 158, 166, 191, 256, 335]}, "dispersion_cm-1": {"(ζ, 0, 0)": {"ζ = 0": [0, 0, 0, 105, 108, 142, 153, 158, 169, 233, 237, 326], "ζ = 1/8*": [22, 30, 42, 106, 107, 137, 152, 158, 169, 235, 239, 326], "ζ = 1/4*": [48, 58, 79, 107, 108, 127, 148, 158, 171, 238, 244, 325], "ζ = 3/8*": [73, 79, 96, 107, 115, 120, 142, 155, 170, 242, 248, 324], "ζ = 1/2": [88, 89, 96, 108, 108, 130, 138, 152, 169, 243, 250, 323]}, "(0, ζ, 0)": {"ζ = 0": [0, 0, 0, 105, 114, 140, 151, 160, 171, 215, 254, 326], "ζ = 1/8*": [27, 28, 43, 106, 115, 140, 149, 158, 170, 210, 260, 326], "ζ = 1/4*": [54, 55, 81, 107, 118, 140, 144, 154, 167, 201, 271, 325], "ζ = 3/8*": [75, 79, 101, 113, 123, 135, 146, 148, 161, 195, 280, 323], "ζ = 1/2": [84, 95, 98, 120, 120, 140, 143, 147, 157, 193, 283, 322]}, "(0, 0, ζ)": {"ζ = 0": [0, 0, 0, 105, 108, 151, 153, 159, 167, 215, 233, 342], "ζ = 1/8*": [19, 22, 36, 103, 106, 148, 153, 160, 166, 216, 233, 342], "ζ = 1/4*": [38, 42, 70, 98, 101, 142, 153, 158, 165, 216, 233, 344], "ζ = 3/8*": [53, 57, 90, 95, 100, 136, 151, 153, 166, 217, 234, 346], "ζ = 1/2": [61, 64, 86, 91, 118, 126, 146, 153, 166, 218, 234, 346]}}, "density_of_states": {"bin_width_cm-1": 20, "percent_of_modes": [0, 1, 2, 7, 14, 17, 14, 14, 8, 4, 3, 2, 4, 4, 1, 0, 8, 0]}, "mean_frequency_cm-1": 155, "mean_frequency_by_element_cm-1": {"La": 114, "Al": 238, "Se": 134}, "debye_temperature_of_the_mean_frequency_K": 297, "widest_gap_cm-1": 30, "branch_groups": [{"branches": 9, "range_cm-1": [0, 175], "kinetic_energy_percent": {"Se": 61, "La": 32}}, {"branches": 2, "range_cm-1": [183, 292], "kinetic_energy_percent": {"Al": 78, "Se": 18}}, {"branches": 1, "range_cm-1": [322, 346], "kinetic_energy_percent": {"Al": 85, "Se": 13}}], "zero_point_energy_meV_per_atom": 28.8, "vibrational_free_energy_meV_per_atom": {"50 K": 28, "100 K": 24, "200 K": 3, "298 K": -29, "600 K": -169, "1000 K": -416}, "vibrational_entropy_J_per_K_mol_atoms": {"50 K": 3.9, "100 K": 12.7, "200 K": 26.4, "298 K": 35.6, "600 K": 52.5, "1000 K": 65.2}, "isochoric_heat_capacity_J_per_K_mol_atoms": {"50 K": 8.4, "100 K": 16.8, "200 K": 22.2, "298 K": 23.6, "600 K": 24.6, "1000 K": 24.8}, "isochoric_specific_heat_at_298_K_J_per_g_K": 0.292, "mean_on_site_force_constant_N_per_m": {"La": 119, "Al": 101, "Se": 95}, "rms_displacement_along_one_axis_at_298_K_Å": {"La": 0.08, "Al": 0.103, "Se": 0.09}, "rms_displacement_along_one_axis_at_0_K_Å": {"La": 0.035, "Al": 0.057, "Se": 0.043}, "rms_displacement_by_axis_at_298_K_Å": {"La": {"a": 0.079, "b": 0.077, "c": 0.084}, "Al": {"a": 0.123, "b": 0.097, "c": 0.093}, "Se": {"a": 0.094, "b": 0.09, "c": 0.085}}}, "structure": {"cell": {"a": 4.287, "b": 4.168, "c": 5.939, "beta": 109.66}, "sites": [["La", "1a", 0, 0, 0], ["Al", "1b", 0.3596, 0.5, 0.424], ["Se", "1a", 0.7109, 0, 0.421], ["Se", "1b", 0.4332, 0.5, 0.8499]], "relaxed_in": "r²SCAN", "starting_structure": "a calculated one from the Alexandria database"}, "ground_state": {"method": "r²SCAN", "program": "dft", "energy_above_hull_meV_per_atom": 120, "magnetic_order": "none"}, "notes_on_the_results": {"notes": ["The zone's boundary is listed only where a wave doubles the cell. The softest mode there has 64% of its kinetic energy on La and 35% on Se, and moves the atoms mostly along a.", "The remaining notes are on the crystal's structure and ground state.", "In r²SCAN, a gap as narrow as this crystal's is often half the real one, or less."]}, "run_times": {"this_property": ["r²SCAN single point, 17 runs (4 atoms, 576 k-points): 36 to 50 s each on 4 vCPUs (Intel Xeon), summing to 12 min.", "r²SCAN single point, 72 runs: from 12 s to 66 s (both of those: 8 atoms, 288 k-points) on 16 vCPUs (Intel Xeon), summing to 34 min.", "r²SCAN DFPT permittivity and Born charges with their ground state (4 atoms, 216 k-points, 880-point k-mesh for the density and further k-points of its own for the field's response): 69 s on 16 vCPUs (Intel Xeon).", "phonopy, phonon spectrum and thermal properties from given force constants (4 atoms): 2 s on 4 vCPUs (AMD EPYC).", "phonopy, phonon density of states from given force constants (4 atoms): 1 s on 4 vCPUs (AMD EPYC).", "phonopy, phonon dispersion from given force constants (4 atoms): 1 s on 4 vCPUs (AMD EPYC).", "Together these used 10 vCPU-hours."]}}